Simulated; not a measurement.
{"formula": "NiPt5Ga2", "space_group": "Pbam", "property": "magnetic ground state among collinear orders", "method": {"name": "r²SCAN", "program": "dft", "known_error": "On metals of V to Ni other than oxides and halides in our tests, it told rightly whether a magnet has a net moment or is an antiferromagnet in 82 of 96, made strong magnets' net moments 14% too large on average, and gave moments to 13 of 22 that have no magnetic order. Its competing phases and elements may have used any of our builds. Put on one zero, their energies agreed within 0.13 meV per atom in nine of ten, but about one magnetic run in fifty ended in another state."}, "notes": ["The moments are spins alone, and a site's is that within a sphere whose radius is about 0.4 of its atom's shortest bond.", "A label such as Pt1 counts that element's sites, in the structure's order.", "The values with spin–orbit coupling rest on a further run, with no atom moved and the spins started along c. All the others leave it out.", "Moments that are too large can reverse the polarisation's sign, as they do in iron.", "In our tests r²SCAN made most magnetic metals' net moments too large, a few by over half. A weak moment can be several times too large, and even a large one may not be real."], "caution": "Some of these results are doubtful; see the notes after them.", "structure": {"cell": {"a": 5.443, "b": 10.865, "c": 3.896}, "sites": [["Ni", "2a", 0, 0, 0], ["Pt", "2c", 0, 0.5, 0], ["Pt", "4g", 0.0406, 0.2386, 0], ["Pt", "4h", 0.2293, 0.8838, 0.5], ["Ga", "4h", 0.2306, 0.6259, 0.5]], "relaxed_in": "r²SCAN", "starting_structure": "a calculated one from the Alexandria database"}, "values": {"magnetic_order": "ferromagnetic", "kind_of_order_is_decided_in_this_method": true, "net_moment_μB_per_formula_unit": 1.4, "magnetisation_T": 0.14, "site_moments_μB": {"Ni": 0.91, "Pt1": 0.12, "Pt2": 0.12, "Pt3": 0.13}, "spin_polarisation_at_fermi_level_percent": -24, "with_spin_orbit": {"sizes_of_spin_moments_μB": {"Ni": 0.85}, "net_spin_moment_μB_per_formula_unit": 1.22}, "without_it_on_the_same_k_points": {"sizes_of_spin_moments_μB": {"Ni": 0.9}, "net_spin_moment_μB_per_formula_unit": 1.32}, "list_of_orders": [{"order": "parallel spins", "energy_meV_per_magnetic_atom": 0}, {"order": "spins opposed in none of the Ni–Ni pairs at 3.90 Å, none at 5.44 Å and half at 6.08 Å", "energy_meV_per_magnetic_atom": 7.1}, {"order": "spins opposed in none of the Ni–Ni pairs at 3.90 Å, none at 5.44 Å and all at 6.08 Å", "energy_meV_per_magnetic_atom": 21}, {"order": "spins opposed in none of the Ni–Ni pairs at 3.90 Å, all at 5.44 Å and half at 6.08 Å", "energy_meV_per_magnetic_atom": 38}, {"order": "spins opposed in all of the Ni–Ni pairs at 3.90 Å, none at 5.44 Å and half at 6.08 Å", "energy_meV_per_magnetic_atom": 53}]}, "ground_state": {"method": "r²SCAN", "program": "dft", "energy_above_hull_meV_per_atom": 12}, "notes_on_the_results": {"notes": ["By their coarse meshes of k-points, the list's energies can be several meV off.", "The polarisation is averaged over about 0.1 eV, and is negative since it favours the minority spin.", "This is the lowest state found from nine collinear starts. The list's distances and energies, per Ni, are from rougher runs with fewer k-points, on the structure relaxed from parallel spins. With the two compared states relaxed and with the full k-points, the best other state lies 6.5 meV per Ni higher. The best other state turns over less often than the simplest orders do, as with two layers up and two down, or unevenly, as with one spin in four. Against parallel spins, the lowest of the simplest lies at +24 meV per Ni with the full k-points. The list leaves out further states, from +59 up."]}}